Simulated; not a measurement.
{"formula": "C7H8AgN3O4", "space_group": "P-1", "property": "refractive index and optical absorption", "method": {"name": "r²SCAN+rVV10 by independent particles, moved to HSE06's gap, without excitons, local fields, phonons or spin–orbit coupling", "program": "dft", "known_error": "In our tests on three crystals of molecules or rare-gas atoms the refractive index was 6 to 9% too high, partly because their relaxed cells are denser than the measured ones."}, "notes": ["Local fields, which are strong in a molecule or a molecular ion, would lower the index most along its bonds, and can halve the birefringence, though they hardly changed a carbonate's.", "The onsets rest on HSE06's gap, which is too narrow in such crystals, and leave out excitons, which lower a real edge and so take back much of that error, or reverse it. In our two tests, that gap lay 0.3 and 0.4 eV above the measured edge of absorption.", "Coordinates of k are in the reciprocal axes of the conventional cell.", "The remaining notes are on the crystal's structure and ground state.", "r²SCAN+rVV10 puts Cu's and Ag's filled d levels too high, so such a compound's gap is typically 0.6 to 1.1 eV too narrow, and can close."], "values": {"refractive_index_at_long_wavelengths": 1.8, "electronic_permittivity": 3.25, "refractive_index_at_589_nm": 1.85, "refractive_index_at_589_nm_by_polarisation": {"at 36° from a": 1.7, "at 35° from b": 1.83, "at 43° from c": 2.02}, "birefringence_at_long_wavelengths": 0.28, "birefringence_at_589_nm": 0.321, "abbe_number": 22, "onset_of_direct_absorption_at_1_per_μm_eV": 4.1, "onset_above_band_gap_eV": 0.08, "onset_of_direct_absorption_at_10_per_μm_eV": 4.12, "direct_absorption_at_589_nm_per_μm": 0, "efficiency_of_an_ideal_solar_cell_0.5_μm_thick_by_direct_absorption_percent": 0.0}, "structure": {"cell": {"a": 7.805, "b": 7.908, "c": 8.685, "alpha": 106.73, "beta": 113.23, "gamma": 101.25}, "sites": [["Ag", "2i", 0.1801, 0.3503, 0.4396], ["C", "2i", 0.04, 0.4144, 0.7111], ["C", "2i", 0.1246, 0.6922, 0.9501], ["C", "2i", 0.1832, 0.3608, 0.8237], ["C", "2i", 0.2272, 0.1948, 0.7443], ["C", "2i", 0.268, 0.0629, 0.8343], ["C", "2i", 0.2594, 0.6436, 0.0743], ["C", "2i", 0.2893, 0.4756, 0.0112], ["O", "2i", 0.2753, 0.0183, 0.5226], ["O", "2i", 0.3536, 0.1066, 0.2734], ["O", "2i", 0.399, 0.6974, 0.7159], ["O", "2i", 0.4301, 0.6543, 0.4715], ["N", "2i", 0.0137, 0.5776, 0.772], ["N", "2i", 0.2343, 0.1755, 0.5944], ["N", "2i", 0.5103, 0.2523, 0.3625], ["H", "2i", 0.0613, 0.6798, 0.4313], ["H", "2i", 0.1488, 0.9246, 0.7467], ["H", "2i", 0.1033, 0.8256, 0.9939], ["H", "2i", 0.3056, 0.0423, 0.4281], ["H", "2i", 0.4055, 1.0395, 0.8474], ["H", "2i", 0.2762, 0.1123, 0.9683], ["H", "2i", 0.3418, 0.7371, 0.2182], ["H", "2i", 0.3975, 0.4365, 0.1053]], "relaxed_in": "r²SCAN+rVV10", "starting_structure": "a measured one from the Crystallography Open Database"}, "ground_state": {"method": "r²SCAN+rVV10", "program": "dft", "energy_above_hull_meV_per_atom": 460, "magnetic_order": "none"}, "notes_on_the_results": {"notes": ["Every transition is moved up by 1.11 eV, which makes the least direct gap 4.10 eV, as in HSE06. The band gap in HSE06 is 4.03 eV, and without phonons nothing is absorbed between the two.", "The transition across r²SCAN+rVV10's least direct gap, at a point near k = (−0.21, 0.42, 0.36), is weak: its Kane energy 2|p|²/m is 0.29 eV, as a mean over polarisations. The first transition at that point whose mean Kane energy is 1 eV or more lies 2.20 eV higher. But absorption is strong just above that gap, so the transition across the least direct gap doesn't describe the edge.", "Some polarisation reaches 1 per μm at 4.10 eV, and at 4.30 eV all of them do, a spread of 0.20 eV. The first polarisation lies at 34° from c and the last at 43° from a, 86° apart.", "Up to 11 eV, the mean ε₂, smoothed by 0.1 eV, has peaks of 3.0 at 5.0 eV, 3.7 at 6.6 eV and 1.6 at 10.3 eV.", "The remaining notes are on the crystal's structure and ground state.", "Its volume ends 6% smaller than in the measured structure from which it began. The calculation leaves out thermal and zero-point expansion."]}, "run_times": {"this_property": ["HSE06 single point with band energies (46 atoms, 3×3×3 k-mesh, bands at 11 k-points): 24 s on 32 vCPUs (AMD EPYC).", "r²SCAN+rVV10 single point with independent-particle optics (46 atoms, 48 k-points, 203 bands, k·p interpolation between the k-points): 44 s on 16 vCPUs (AMD EPYC).", "r²SCAN+rVV10 single point with independent-particle optics (46 atoms, 48 k-points, 1 k-point for the optics, 64 empty bands): 31 s on 16 vCPUs (AMD EPYC).", "Together these used 33 vCPU-minutes."]}}